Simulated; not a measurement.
{"formula": "Cs2AgSbCl6", "space_group": "Fm-3m", "property": "phonon spectrum", "method": {"name": "harmonic phonons by finite displacements in r²SCAN+rVV10", "program": "The DFT code for the forces and phonopy 4.13 for the interpolation, with our own scripts for the force constants and sums", "known_error": "In our tests of r²SCAN on insulators without moments, the highest optical frequency at Γ, without any longitudinal shift, was typically 1.3% from the measured one (91 crystals) and the entropy at 298 K 1.2% (62), with nine in ten within about 6 and 4%, but one soft polar mode was 30% too low."}, "notes": ["The force constants are from frozen waves at 6 distinct wavevectors, on a superlattice that is at least 21 Å across.", "The LO–TO splitting is from Born charges and ε∞ found by perturbation theory with r²SCAN.", "The sums over the modes are given whether or not the crystal survives to each temperature, and leave out anharmonicity and thermal expansion.", "An instability between the calculated wavevectors could be missed, as could a weak one to a uniform strain.", "The Debye temperature is that of a Debye spectrum with the same mean frequency, and can lie far from the usual one, which rests on the sound waves.", "The dispersion's lines are in the reciprocal axes of the conventional cell, and run from Γ up to the wave that doubles the primitive cell. A point with * is interpolated, which is least sure for the lowest branches, and can make a real mode imaginary. At ζ = 0 the longitudinal modes have their shift for that direction.", "The values leave out spin–orbit coupling.", "The remaining notes are on the crystal's structure and ground state.", "r²SCAN+rVV10 puts Cu's and Ag's filled d levels too high, so such a compound's gap is typically 1 to 2 eV too narrow, and can close."], "structure": {"cell": {"a": 10.616}, "sites": [["Cs", "8c", 0.25, 0.25, 0.25], ["Ag", "4a", 0, 0, 0], ["Sb", "4b", 0.5, 0.5, 0.5], ["Cl", "24e", 0.2512, 0, 0]], "relaxed_in": "r²SCAN+rVV10", "starting_structure": "a measured one from the Crystallography Open Database"}, "values": {"has_imaginary_modes": false, "highest_frequency_cm-1": 279, "optical_frequencies_at_gamma_cm-1": [31, 31, 31, 46, 46, 46, 50, 50, 50, 81, 81, 81, 84, 84, 84, 117, 117, 117, 129, 129, 129, 196, 196, 196, 209, 209, 279], "frequencies_at_zone_boundary_cm-1": {"X": [34, 37, 37, 39, 39, 42, 46, 46, 51, 58, 74, 76, 76, 78, 78, 84, 84, 85, 99, 99, 124, 128, 128, 129, 196, 196, 204, 210, 250, 266], "L": [34, 34, 41, 41, 44, 50, 54, 61, 61, 61, 61, 69, 78, 78, 82, 83, 83, 85, 95, 95, 108, 108, 119, 127, 148, 148, 237, 237, 270, 271]}, "dispersion_cm-1": {"(ζ, 0, 0)": {"ζ = 0": [0, 0, 0, 31, 31, 31, 46, 46, 46, 50, 50, 52, 81, 81, 81, 84, 84, 95, 117, 117, 117, 129, 129, 129, 196, 196, 209, 209, 263, 279], "ζ = 1/2": [23, 23, 32, 42, 42, 44, 44, 48, 48, 52, 52, 76, 83, 83, 83, 85, 85, 85, 107, 109, 109, 120, 128, 128, 196, 196, 209, 210, 257, 275], "ζ = 1": [34, 37, 37, 39, 39, 42, 46, 46, 51, 58, 74, 76, 76, 78, 78, 84, 84, 85, 99, 99, 124, 128, 128, 129, 196, 196, 204, 210, 250, 266]}, "(ζ, ζ, 0)": {"ζ = 0": [0, 0, 0, 31, 31, 31, 46, 46, 46, 50, 50, 52, 81, 81, 81, 84, 84, 95, 117, 117, 117, 129, 129, 129, 196, 196, 209, 209, 263, 279], "ζ = 1/2": [32, 34, 36, 42, 45, 48, 49, 52, 54, 56, 63, 75, 76, 82, 84, 84, 84, 86, 92, 110, 111, 112, 119, 129, 148, 198, 209, 237, 263, 271], "ζ = 1": [34, 37, 37, 39, 39, 42, 46, 46, 51, 58, 74, 76, 76, 78, 78, 84, 84, 85, 99, 99, 124, 128, 128, 129, 196, 196, 204, 210, 250, 266]}, "(ζ, ζ, ζ)": {"ζ = 0": [0, 0, 0, 31, 31, 31, 46, 46, 46, 50, 50, 52, 81, 81, 81, 84, 84, 95, 117, 117, 117, 129, 129, 129, 196, 196, 209, 209, 263, 279], "ζ = 1/4*": [25, 25, 39, 39, 39, 41, 45, 47, 47, 57, 57, 60, 77, 80, 80, 88, 88, 95, 113, 113, 115, 115, 118, 128, 171, 171, 224, 224, 265, 277], "ζ = 1/2": [34, 34, 41, 41, 44, 50, 54, 61, 61, 61, 61, 69, 78, 78, 82, 83, 83, 85, 95, 95, 108, 108, 119, 127, 148, 148, 237, 237, 270, 271]}}, "density_of_states": {"bin_width_cm-1": 20, "percent_of_modes": [0, 10, 22, 12, 16, 12, 6, 2, 2, 3, 3, 4, 1, 6]}, "mean_frequency_cm-1": 103, "mean_frequency_by_element_cm-1": {"Cs": 45, "Ag": 84, "Sb": 123, "Cl": 122}, "debye_temperature_of_the_mean_frequency_K": 197, "widest_gap_cm-1": 19, "branch_groups": [{"branches": 24, "range_cm-1": [0, 129], "kinetic_energy_percent": {"Cl": 55, "Cs": 25, "Ag": 12}}, {"branches": 4, "range_cm-1": [148, 237], "kinetic_energy_percent": {"Cl": 76, "Sb": 23}}, {"branches": 2, "range_cm-1": [250, 279], "kinetic_energy_percent": {"Cl": 93}}], "zero_point_energy_meV_per_atom": 19.1, "vibrational_free_energy_meV_per_atom": {"50 K": 17, "100 K": 8, "200 K": -24, "298 K": -68, "600 K": -247, "1000 K": -544}, "vibrational_entropy_J_per_K_mol_atoms": {"50 K": 10.6, "100 K": 22.7, "200 K": 38.1, "298 K": 47.6, "600 K": 64.8, "1000 K": 77.5}, "isochoric_heat_capacity_J_per_K_mol_atoms": {"50 K": 14.3, "100 K": 20.3, "200 K": 23.5, "298 K": 24.2, "600 K": 24.8, "1000 K": 24.9}, "isochoric_specific_heat_at_298_K_J_per_g_K": 0.342, "mean_on_site_force_constant_N_per_m": {"Cs": 18, "Ag": 52, "Sb": 133, "Cl": 42}, "rms_displacement_along_one_axis_at_298_K_Å": {"Cs": 0.18, "Ag": 0.128, "Sb": 0.113, "Cl": 0.191}, "rms_displacement_along_one_axis_at_0_K_Å": {"Cs": 0.055, "Ag": 0.047, "Sb": 0.04, "Cl": 0.074}}, "measured": ["Measured: highest zone-centre phonon 288 cm⁻¹ (powder, Raman)."], "ground_state": {"method": "r²SCAN+rVV10", "program": "dft", "energy_above_hull_meV_per_atom": 0, "magnetic_order": "none"}, "notes_on_the_results": {"notes": ["The optical frequencies at Γ are without the shift of the longitudinal modes, which takes none above the highest.", "The zone's boundary is listed only where a wave doubles the cell. The softest mode there has 100% of its kinetic energy on Cl, and moves the atoms mostly across the wavevector. Cl moves furthest."]}, "run_times": {"this_property": ["r²SCAN+rVV10 single point, 5 runs (10 atoms, 4×4×4 k-mesh): 9 to 29 s each on 4 vCPUs (AMD EPYC), summing to 1.9 min.", "r²SCAN+rVV10 single point, 20 runs: from 14 s (20 atoms, 32 k-points) to 42 s (40 atoms, 16 k-points) on 16 vCPUs (AMD EPYC), summing to 8.3 min.", "r²SCAN DFPT permittivity and Born charges with their ground state (10 atoms, 4×4×4 k-mesh, further k-points of its own for the field's response): 11 s on 16 vCPUs (AMD EPYC).", "phonopy, phonon spectrum and thermal properties from given force constants (10 atoms): 2 s on 4 vCPUs (AMD EPYC).", "phonopy, phonon density of states from given force constants (10 atoms): 3 s on 4 vCPUs (AMD EPYC).", "phonopy, phonon dispersion from given force constants (10 atoms): 2 s on 4 vCPUs (AMD EPYC).", "Together these used 2.4 vCPU-hours."]}}